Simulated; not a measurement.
{"film": "Ir", "face": "Ir(111)", "precursor": "Ir(cod)Cp", "co_reactants": ["CH3CH(CH3)OH"], "abbreviations": {"cod": "1,5-cyclooctadiene, C8H12", "CpH": "cyclopentadiene, C5H6", "Cp": "cyclopentadienyl, C5H5"}, "about": "A calculated cycle of thermal atomic layer deposition (ALD), in growth on one face of the film itself, so it says nothing of nucleation on another material. Its values are calculated, and use a measurement only where they say so. The precursor and the process may never have been tried, and volatility wasn't calculated. * marks an adsorbed species, (g) a gas and (s) a solid. Formulas show which atoms are joined, and no multiple bonds.", "caveat": "In rev-vdW-DF2's tests of this slab with Cl, CO and an adatom, a finer k-mesh than the energies' moved an energy of adsorption by up to 0.02 eV (1.0%), a wider cell (where the site was the same) by 0.05 eV (2.3%), and more held layers by 0.06 eV (2.9%), where the percentages are of those energies' mean size.", "series": ["Thermal ALD on Ir(111) with CH3CH(CH3)OH, in which the metal's precursor changes", "Thermal ALD on Ir(111) from Ir(cod)Cp, in which the co-reactant changes", "Thermal ALD from Ir(cod)Cp and CH3CH(CH3)OH, in which the film or its face changes"], "conditions": "Ir(cod)Cp at 10 Pa for 2 s, then CH3CH(CH3)OH at 100 Pa for 10 s, each followed by 5 s in vacuum.", "method": {"slab": "The slab was cut from the crystal at rev-vdW-DF2's lattice (a = 3.859 Å), and is 11.1 Å thick, with its lowest 67% of atoms held.", "dft": "Plane-wave PAW DFT in our DFT code. Each adsorbed fragment and each step was calculated alone on a slab about 11 to 14 Å wide. Learned potentials proposed poses and paths, and rev-vdW-DF2 gave the structures and the adsorbates' harmonic vibrations. r²SCAN+rVV10, optB88-vdW and RPBE are single points on those. optB88-vdW is close kin to rev-vdW-DF2, so their agreement shows little. RPBE has no dispersion, and can leave a molecule unbound on those structures, which acts as a false barrier to its landing, so its kinetics means little for bulky precursors.", "network": "The steps were listed by rule: the loss of each ligand, the scissions of small fragments, chosen transfers of H and of ligands, and the ways to volatile products. A step outside that list may be faster. A metal complex or silane that any of our cycles doses is taken only in the pose in which it lands, even where a step makes it on the face. Some have a form that is lower by 0.2 to about 2 eV, so such a step can be far too slow. A larger ligand breaks down only by the one or two routes that a rough search with the learned potential PET-MAD found easiest, and takes H in one order. That choice matters: for one Ru precursor, adding other cycles' carbon fragments cut the growth 7 to 600 times, and the precursor's own deposition thousands of times.", "rates": "Harmonic transition-state theory, on the adsorbates' own modes less a saddle's lowest, with those under 50 cm⁻¹ raised to that, and ideal gases with their full entropy. There's no tunnelling, and equivalent paths count once. Diffusion and a molecule's landing in its adsorbed state are assumed to have no barrier. An atom joins or leaves a solid, with no barrier, as a bare adatom. On a flat face a lone one usually lies well above the solid, so the last ligand may leave more easily at a real step or island. A metal atom can also do so with one of the face's O, as at a kink, and in a further run with one halogen. Either can give etching, which may or may not be real. Where DFT's layers of a compound film's own elements, or of Al or Zn, gather into islands, atoms also pass straight between those and the solids, which can speed etching as well as growth, though a step's values are a lone adatom's. Other atoms first have to leave theirs.", "simulation": "Our own mean-field rate equations, with 15 sites a nm² and nothing fitted to measurements, ran from the clean face for up to 100 cycles. Residues can go on building up for thousands, so even a growth that isn't marked as still changing may later fall, or stop. By-products never return, one with a metal, Si or B but no C or H leaves no faster than its vapour pressure in that functional allows (where it isn't also a reactant, and the calculated solids and 100 Pa of O2 can make it up; RPBE's is often many powers of ten above the others', and can give false etching), and the face keeps its structure. In a cycle, residues stay on top and block the face, and a solid that their chemical potentials favour is only noted. The precursor was also run by itself, on the steps that all its cycles on this face share, and once more with its metal's carbides, nitrides, oxides and phosphides free to grow and one atomic layer of the film within reach. Any carbon of its own can also become graphite, with no barrier, in a third such run, and in no other. In those three its own O, and its N except on a nitride, are crowded as its other fragments are. No other solid has a surface of its own, so the model can miss the growth of an oxide that ends a real window. The cycles ended sooner only where they repeated exactly, or were very slow to integrate. Any others are marked as still changing if their deposit varied by over 5% plus 0.005 atoms a nm² in the last 30, unless they swing. A swing's mean can depend on the time steps. Bare foreign adatoms that are under 1e-20 a site name no solid, unless the face also holds islands of them, or bare carbon chains.", "crowding": "A fragment's binding weakens as in DFT's layers of it, or of one with the same two or more atoms other than H, and steeply beyond the densest, which a small cell can make too sharp for a large ligand. Any other, and NH3, is raised by the layer's spreading pressure times its van der Waals footprint, and if it's volatile by at most its binding. Any attraction in DFT's layers is left out, unless single atoms gather into islands. A gas with a calculated vapour pressure counts as volatile above 1e-4 Pa, a sharp switch that can itself start or stop the growth. Only this cycle's own layers lend their curves, so another cycle on this face may crowd the same fragment differently. A molecule that may lie on top of the layer takes almost no room, so one that evaporates slowly can pile up past a layer. A metal complex's saddle is raised as its reactants are, and any other by the mean of its two sides. There are no hydrogen bonds between unlike species, so NH3 and H2O are hindered too much. In 5678 of our rev-vdW-DF2 calculations of a fragment or a saddle in a layer of another, made after this rule was chosen, the mean rise was 0.52 eV, and 0.80 eV by this rule, whose mean error was 0.50 eV (77% of the rises' mean size). 40% of those layers were of O, CO, Cl or F, and 75% on pure metals. A full layer can jam, since a step's products need their whole size in it, which can give a false lack of growth. Growth can be very sensitive to those sizes: making one residue 7% smaller cut one cycle's a hundredfold, and giving fragments that differ only in H their own sizes, in place of one, moved some onsets by over 200 K, in several functionals alike. The model also assumes that H crowds only H, that bare metal atoms crowd only each other, that a co-reactant's own O, N, halogen, Si, B, Al or Zn species crowd only each other (but for O beside a halide or oxide precursor), and that all the rest crowd each other. In DFT's layers those groups do crowd each other. The assumption stands in for a real layer's defects and for reactions on top of it, so the groups' amounts can add up to more than a real face holds. One further run has a single group. Where a layer was calculated in two cells, and its lone fragment binds more strongly in the wider one than in the narrower, that gain is left out, as is any smaller repulsion."}, "checks_against_measurements": ["This model missed our pass mark against published processes (70% of each outcome right, and temperatures within 50 K, better than guessing their median and 75% in order). So did an earlier version, whose cases guided its changes. It ran at its own doses, on flat faces, and is fitted to no case, but wasn't built blind to any. Growth counted, self-limited or not, at any temperature that the paper tried, unless one foreign solid stayed favoured. The figures are rev-vdW-DF2's. Its new cases are too few for a pass. Of 6 processes that grew the metal, it grew it in 3, but all of those are just old cases with one more dose. In 6 that grew an oxide or a nitride, it grew no metal, but nothing else either. For 7 precursors, its temperatures of decomposition were a mean 219 K from the published ones (42% of the absolute temperature; +162 K with its sign), or 120 K (23%; +40 K) if their carbon can become graphite, against 85 K for guessing their median. Many of the published ones are only upper bounds, and one is disputed. On the old cases, which are no test of the changes, it grew the metal in 19 of the 24 that did (RPBE in 4, and rev-vdW-DF2 in 2 if every adsorbate crowds every other), and wrongly in 3 of the 11 that didn't. It was off by 78 K (16%; +58 K) in 18 lowest reported temperatures of growth, against 47 K for guessing, and by 267 K (50%; +255 K) in 8 of decomposition, or 126 K (24%; +37 K) with graphite, against 86 K. Temperatures outside 50 to 650 °C count as those ends, and without graphite 9 of the 15 precursors didn't decompose below 650 °C. Most of the processes that grew the metal burn the ligands of Ru, Rh or Ir, and none confirms the model's growth from a chloride, or of a silicide or an aluminide.", "Against the tabulated enthalpies of 26 whole reactions of 12 precursors (halides, carbonyls and RuO₄), for each molecule of precursor, the mean absolute error was 1.57 eV (47% of the mean size) in rev-vdW-DF2, 1.59 (47%) in r²SCAN+rVV10, 1.94 (57%) in optB88-vdW and 1.76 (52%) in RPBE. Every one was too far uphill in every method, so the methods' spread doesn't show this error. VASP repeated three of them in all but RPBE, and was a further 0.05 to 0.36 eV uphill (2% to 13% of the error). In rev-vdW-DF2, 93 differences between them of over 0.3 eV (5.1 on average) were 15% off, and 95% had the right sign. So rev-vdW-DF2 missed our pass mark (0.5 eV and 15%). For 3 that burn two precursors' ligands, the mean absolute error was 5.53 eV (8.9% of the mean size) in rev-vdW-DF2, 4.46 (7.1%) in r²SCAN+rVV10, 5.67 (9.1%) in optB88-vdW and 4.88 (7.8%) in RPBE. So rev-vdW-DF2 missed our pass mark (the same).", "Against 15 barriers of small molecules on Ru, Rh, Ir and NiAl, derived from measurements (three are those of functionals that match molecular beams, one of them RPBE), the mean absolute error was 0.41 eV (46% of the mean size) in rev-vdW-DF2, 0.50 (55%) in r²SCAN+rVV10, 0.35 (39%) in optB88-vdW and 0.16 (18%) in RPBE. On average rev-vdW-DF2 put the 7 from the gas 0.56 eV (77%) too low, the 5 splittings on the surface 0.29 eV (31%) too low and the 3 recombinations 0.28 eV (22%) too high. In rev-vdW-DF2, 29 differences between them of over 0.2 eV (0.87 on average) were 58% off, and 86% had the right sign. So rev-vdW-DF2 missed our pass mark (0.2 eV and 25%, with differences under 50% off and 85% right in sign). RPBE met it. Trends between faces are barely tested. No measured case had a halogen, a precursor or a large ligand, or was on Mo or a silicide.", "Against 9 binding energies of H, O and small molecules on Ru, Rh and Ir, derived from measurements, the mean absolute error was 0.33 eV (29% of the mean size) in rev-vdW-DF2, 0.49 (43%) in r²SCAN+rVV10, 0.33 (29%) in optB88-vdW and 0.29 (25%) in RPBE. In rev-vdW-DF2, all of them were too strong. RPBE's error is mostly that of NH₃ and two alkanes, which it binds too weakly or not at all. In rev-vdW-DF2, 7 differences between them of over 0.2 eV (0.61 on average) were 25% off, and 100% had the right sign. So rev-vdW-DF2 missed our pass mark (0.2 eV and 25%, with differences under 50% off and 85% right in sign). Trends between faces are barely tested. No measured case had a halogen, a precursor or a large ligand, or was on Mo or a compound."], "this_network": {"fragments": 96, "steps": {"with a saddle": 127, "with no saddle on their lowest proposed path": 1, "with an estimated top": 3}, "layers": 13}, "how_steps_are_given": "Each functional's list is the reaction energy and the barrier (electronic, in eV), and log10 of the rate constant per second at 200, 300 and 400 °C. All are for the bare face, and count from reactants that lie apart, so crowding changes them. A rate is the constant times each reactant's coverage, and a landing's is for one site at its dose's pressure. The bonds and the prefactor are rev-vdW-DF2's, and the prefactor goes with the electronic barrier at 300 °C. The lists of fastest steps rank only scissions, chosen transfers and desorption, and not additions or most other reverse steps, which may be faster.", "cycle": {"simulation": "rev-vdW-DF2's at 400 °C", "outcome": "no growth of Ir, with solid C favoured", "route": "A closed route for one unit of film, which doesn't run at any useful rate. It's pieced together from the commonest steps in any of that simulation's cycles, with a preference for taking up a co-reactant and for ordinary by-products.", "net": {"reaction": "Ir(cod)Cp(g) + 5/4 CH3CH(CH3)OH(g) → Ir(s) + 13/8 cod(g) + 5/4 CH3C(CH2)OH(g)", "electronic energy, and free energy at 200, 300 and 400 °C with each gas at 1 bar, in eV": {"rev-vdW-DF2": [0.48, -0.15, -0.28, -0.41], "r²SCAN+rVV10": [0.6, -0.02, -0.15, -0.28], "optB88-vdW": [-0.27, -0.4, -0.53], "RPBE": [0.34, -0.29, -0.42, -0.55]}, "by_other_methods": {"about": "Enthalpy at 298 K, partly from measurement. The gases and the solid's free atoms are in each method, in Gaussians, with rev-vdW-DF2's vibrations. The atoms condense by their elements' measured enthalpies of sublimation (CRC Handbook, 2000), and a compound forms from its elements in rev-vdW-DF2. It has no spin–orbit coupling, whose lowering of a heavy atom would put deposition further downhill. No rate or simulation uses it. Against the tabulated enthalpies of 12 reductions of gaseous halides and oxides by H₂, the mean absolute error was 0.46 eV (20% of the mean size) in ωB97M-V, 0.55 (23%) in ωB97M(2) and 0.35 (15%) in CCSD(T). So ωB97M-V missed our pass mark (0.5 eV and 15%). On the 26 reactions by which the slabs' methods were checked, the mean absolute error was 0.72 eV (21% of the mean size) in ωB97M-V, 0.85 (25%) in ωB97M(2) and 0.32 (9.4%) in CCSD(T). On the 3 that burn ligands, the mean absolute error was 1.68 eV (2.7% of the mean size) in ωB97M-V, 1.68 (2.7%) in ωB97M(2) and 0.32 (2.1%) in CCSD(T) (on the 1 that gave a value). No scored case had Rh or Ir.", "enthalpy_at_25_°C_eV": {"CCSD(T)": 1.04, "ωB97M-V": 0.74, "ωB97M(2)": 1.67}}}, "doses": [{"dose": "Ir(cod)Cp", "sum": "Ir(cod)Cp(g) + 5/8 CCH2CH2CCCHCHC* + 5/4 H* → Ir(s) + 13/8 cod(g) + 5/4 CCHCHC*", "steps": [{"step": "Ir(cod)Cp(g) → Ir(cod)(Cp)*", "rev-vdW-DF2": [-1.22, 0.0, 3.6, 3.6, 3.5], "r²SCAN+rVV10": [-1.56, 0.0, 3.6, 3.6, 3.5], "optB88-vdW": [-1.28, 0.0, 3.6, 3.6, 3.5], "RPBE": [0.5, 0.5, -6.6, -5.7, -4.9]}, {"step": "Ir(cod)(Cp)* → Ir(cyclo[CCHCHCHCH])(cod)* + H*", "rev-vdW-DF2": [-2.82, 0.0, 12.9, 12.8, 12.8], "r²SCAN+rVV10": [-3.14, 0.0, 13.0, 12.9, 12.9], "optB88-vdW": [-2.65, 0.01, 12.8, 12.8, 12.8], "RPBE": [-1.84, 0.04, 12.5, 12.5, 12.6], "bonds_at_the_saddle": "C–H 1.34 Å", "log10_prefactor": 12.9}, {"step": "Ir(cyclo[CCHCHCHCH])(cod)* → Ir(cod)* + cyclo[CCHCHCHCH]*", "rev-vdW-DF2": [0.53, 0.65, 6.7, 7.9, 8.7], "r²SCAN+rVV10": [0.52, 0.68, 6.4, 7.7, 8.5], "optB88-vdW": [0.52, 0.54, 7.9, 8.8, 9.5], "RPBE": [0.31, 0.46, 8.7, 9.6, 10.1], "bonds_at_the_saddle": "Ir–C 2.81 Å", "log10_prefactor": 13.6}, {"step": "Ir(cod)* → Ir(cyclo[CCH2CH2CHCHCH2CH2CH])* + H*", "rev-vdW-DF2": [-0.17, 0.68, 6.3, 7.3, 8.0], "r²SCAN+rVV10": [-0.32, 0.57, 7.5, 8.2, 8.8], "optB88-vdW": [-0.05, 0.84, 4.6, 5.8, 6.7], "RPBE": [0.31, 1.16, 1.1, 3.0, 4.3], "bonds_at_the_saddle": "C–H 1.44 Å", "log10_prefactor": 13.2}, {"step": "Ir(cyclo[CCH2CH2CHCHCH2CH2CH])* → Ir* + cyclo[CCH2CH2CHCHCH2CH2CH]*", "note": "Its top is the highest of several saddles.", "rev-vdW-DF2": [1.13, 1.83, -5.1, -1.8, 0.5], "r²SCAN+rVV10": [1.2, 1.95, -6.4, -2.9, -0.4], "optB88-vdW": [1.15, 1.72, -4.0, -0.9, 1.3], "RPBE": [1.54, 1.99, -6.8, -3.2, -0.7], "bonds_at_the_saddle": "Ir–C 2.68 Å", "log10_prefactor": 14.2}, {"step": "cyclo[CCHCHCHCH]* → CHCHCHCHC*", "rev-vdW-DF2": [-0.77, 0.88, 4.1, 5.6, 6.8], "r²SCAN+rVV10": [-0.87, 0.86, 4.3, 5.9, 7.0], "optB88-vdW": [-0.73, 0.92, 3.6, 5.3, 6.5], "RPBE": [-0.75, 0.9, 3.9, 5.5, 6.7], "bonds_at_the_saddle": "C–C 2.00 Å", "log10_prefactor": 13.4}, {"step": "CHCHCHCHC* → CCHCHCHC* + H*", "rev-vdW-DF2": [-0.17, 0.52, 9.1, 9.9, 10.5], "r²SCAN+rVV10": [-0.21, 0.49, 9.4, 10.2, 10.7], "optB88-vdW": [-0.2, 0.55, 8.8, 9.7, 10.3], "RPBE": [-0.25, 0.49, 9.4, 10.1, 10.7], "bonds_at_the_saddle": "C–H 1.32 Å", "log10_prefactor": 14.4}, {"step": "CCHCHCHC* → CHCHCHC* + C*", "rev-vdW-DF2": [0.59, 1.66, -4.9, -1.9, 0.2], "r²SCAN+rVV10": [0.45, 1.64, -4.8, -1.8, 0.3], "optB88-vdW": [0.71, 1.67, -5.1, -2.1, 0.1], "RPBE": [0.73, 1.72, -5.6, -2.5, -0.3], "bonds_at_the_saddle": "C–C 2.58 Å", "log10_prefactor": 12.6}, {"step": "CHCHCHC* → CCHCHC* + H*", "rev-vdW-DF2": [-0.28, 0.32, 11.0, 11.4, 11.7], "r²SCAN+rVV10": [0.27, 11.6, 11.9, 12.1], "optB88-vdW": [-0.21, 0.43, 9.9, 10.5, 11.0], "RPBE": [-0.22, 0.39, 10.3, 10.8, 11.2], "bonds_at_the_saddle": "C–H 1.46 Å", "log10_prefactor": 14.3}, {"step": "CCH2CH2CCCHCHC* + H* → CCH2CH2CCCH2CHC*", "times": "5/8", "rev-vdW-DF2": [-0.07, 1.02, 2.4, 4.2, 5.5], "r²SCAN+rVV10": [-0.11, 1.1, 1.6, 3.5, 4.9], "optB88-vdW": [-0.02, 1.09, 1.7, 3.6, 5.0], "RPBE": [-0.02, 1.1, 1.6, 3.5, 4.9], "bonds_at_the_saddle": "C–H 1.46 Å", "log10_prefactor": 13.2}, {"step": "CCH2CH2CCCH2CHC* → cyclo[CCCH2CH2CCCH2CH]*", "times": "5/8", "rev-vdW-DF2": [0.8, 1.83, -6.3, -2.9, -0.5], "r²SCAN+rVV10": [0.93, 1.94, -7.5, -3.9, -1.4], "optB88-vdW": [0.78, 1.85, -6.5, -3.1, -0.7], "RPBE": [0.93, 1.95, -7.6, -4.0, -1.5], "bonds_at_the_saddle": "C–C 1.93 Å", "log10_prefactor": 13.2}, {"step": "cyclo[CCCH2CH2CCCH2CH]* + H* → cyclo[CCCH2CH2CCHCH2CH]*", "times": "5/8", "rev-vdW-DF2": [0.07, 0.76, 4.8, 6.2, 7.2], "r²SCAN+rVV10": [0.18, 0.8, 4.3, 5.8, 6.8], "optB88-vdW": [0.02, 0.79, 4.5, 5.9, 6.9], "RPBE": [0.04, 0.78, 4.6, 6.1, 7.0], "bonds_at_the_saddle": "C–H 1.39 Å", "log10_prefactor": 12.9}, {"step": "cyclo[CCCH2CH2CCHCH2CH]* + H* → cyclo[CCH2CH2CHCCHCH2CH]*", "times": "5/8", "rev-vdW-DF2": [0.29, 0.61, 6.3, 7.5, 8.2], "r²SCAN+rVV10": [0.42, 0.63, 6.1, 7.3, 8.1], "optB88-vdW": [0.24, 0.65, 6.0, 7.2, 8.0], "RPBE": [0.27, 0.63, 6.2, 7.4, 8.2], "bonds_at_the_saddle": "C–H 1.46 Å", "log10_prefactor": 12.9}, {"step": "cyclo[CCH2CH2CHCCHCH2CH]* + H* → cyclo[CCH2CH2CHCCH2CH2CH]*", "times": "5/8", "rev-vdW-DF2": [0.38, 0.71, 5.3, 6.6, 7.6], "r²SCAN+rVV10": [0.43, 0.73, 5.0, 6.4, 7.4], "optB88-vdW": [0.33, 0.74, 5.0, 6.3, 7.3], "RPBE": [0.3, 0.7, 5.3, 6.7, 7.6], "bonds_at_the_saddle": "C–H 1.51 Å", "log10_prefactor": 12.8}, {"step": "cyclo[CCH2CH2CHCCH2CH2CH]* + H* → cyclo[CCH2CH2CHCHCH2CH2CH]*", "times": "5/8", "rev-vdW-DF2": [0.47, 0.61, 6.0, 7.1, 8.0], "r²SCAN+rVV10": [0.57, 0.63, 5.3, 6.7, 7.7], "optB88-vdW": [0.37, 0.62, 5.8, 7.0, 7.9], "RPBE": [0.28, 0.58, 6.3, 7.4, 8.2], "bonds_at_the_saddle": "C–H 1.40 Å", "log10_prefactor": 12.5}, {"step": "cyclo[CCH2CH2CHCHCH2CH2CH]* + H* → cod*", "times": "13/8", "rev-vdW-DF2": [0.43, 0.55, 6.8, 7.9, 8.6], "r²SCAN+rVV10": [0.46, 0.55, 6.9, 7.9, 8.6], "optB88-vdW": [0.35, 0.6, 6.4, 7.5, 8.3], "RPBE": [0.35, 0.57, 6.6, 7.7, 8.4], "bonds_at_the_saddle": "C–H 1.46 Å", "log10_prefactor": 12.7}, {"step": "cod* → cod(g)", "times": "13/8", "rev-vdW-DF2": [2.07, 2.07, -2.9, 0.9, 3.6], "r²SCAN+rVV10": [2.54, 2.54, -7.9, -3.2, 0.1], "optB88-vdW": [1.95, 1.95, -1.6, 2.0, 4.5], "RPBE": [-0.05, 0.0, 13.0, 13.1, 13.1], "log10_prefactor": 19.2}, {"step": "C* + H* → CH*", "times": "1/2", "rev-vdW-DF2": [-0.47, 0.63, 6.5, 7.6, 8.4], "r²SCAN+rVV10": [-0.37, 0.68, 6.0, 7.2, 8.1], "optB88-vdW": [-0.5, 0.66, 6.2, 7.3, 8.2], "RPBE": [-0.54, 0.62, 6.6, 7.7, 8.5], "bonds_at_the_saddle": "C–H 1.53 Å", "log10_prefactor": 13.2}, {"step": "CH* + C* → CHC*", "times": "1/4", "rev-vdW-DF2": [0.72, 1.44, -2.3, 0.4, 2.3], "r²SCAN+rVV10": [0.79, 1.53, -3.2, -0.4, 1.6], "optB88-vdW": [0.68, 1.41, -2.0, 0.6, 2.5], "RPBE": [0.65, 1.41, -2.0, 0.7, 2.5], "bonds_at_the_saddle": "C–C 2.29 Å", "log10_prefactor": 13.0}, {"step": "CHC* + CH* → CHCHC*", "times": "1/4", "rev-vdW-DF2": [0.0, 1.27, -0.5, 1.8, 3.4], "r²SCAN+rVV10": [0.08, 1.4, -1.9, 0.7, 2.5], "optB88-vdW": [-0.05, 1.25, -0.3, 2.0, 3.6], "RPBE": [-0.01, 1.27, -0.6, 1.8, 3.4], "bonds_at_the_saddle": "C–C 2.00 Å", "log10_prefactor": 13.0}, {"step": "CHCHC* + C* → CCHCHC*", "times": "1/4", "rev-vdW-DF2": [-0.53, 1.12, 1.2, 3.2, 4.7], "r²SCAN+rVV10": [-0.42, 1.27, -0.4, 1.9, 3.6], "optB88-vdW": [-0.54, 1.12, 1.2, 3.3, 4.7], "RPBE": [-0.57, 1.12, 1.2, 3.3, 4.7], "bonds_at_the_saddle": "C–C 2.13 Å", "log10_prefactor": 13.1}, {"step": "Ir* → Ir(s)", "reaction_energy_eV": {"rev-vdW-DF2": -1.83, "r²SCAN+rVV10": -1.93, "optB88-vdW": -1.73, "RPBE": -1.72}}]}, {"dose": "CH3CH(CH3)OH", "sum": "5/4 CH3CH(CH3)OH(g) + 5/4 CCHCHC* → 5/8 CCH2CH2CCCHCHC* + 5/4 CH3C(CH2)OH(g) + 5/4 H*", "steps": [{"step": "CH3CH(CH3)OH(g) → CH3CH(CH3)OH*", "times": "5/4", "rev-vdW-DF2": [-0.86, 0.0, 5.0, 5.0, 4.9], "r²SCAN+rVV10": [-1.09, 0.0, 5.0, 5.0, 4.9], "optB88-vdW": [-0.91, 0.0, 5.0, 5.0, 4.9], "RPBE": [0.03, 0.03, 0.3, 0.6, 0.8]}, {"step": "CH3CH(CH3)OH* → CH3CH(CH2)OH* + H*", "times": "5/4", "rev-vdW-DF2": [-0.21, 0.66, 6.1, 7.2, 7.9], "r²SCAN+rVV10": [-0.34, 0.59, 7.0, 7.9, 8.5], "optB88-vdW": [-0.14, 0.78, 4.9, 6.1, 7.0], "RPBE": [0.07, 0.91, 3.5, 5.0, 6.0], "bonds_at_the_saddle": "C–H 1.45 Å", "log10_prefactor": 13.0}, {"step": "CH3CH(CH2)OH* → CH3C(CH2)OH* + H*", "times": "5/4", "rev-vdW-DF2": [-0.29, 0.45, 10.3, 10.9, 11.3], "r²SCAN+rVV10": [0.51, 9.6, 10.3, 10.8], "optB88-vdW": [-0.22, 0.49, 9.9, 10.5, 11.0], "RPBE": [-0.02, 0.44, 10.4, 10.9, 11.3], "bonds_at_the_saddle": "C–H 1.60 Å", "log10_prefactor": 14.8}, {"step": "CH3C(CH2)OH* → CH3C(CH2)OH(g)", "times": "5/4", "rev-vdW-DF2": [1.58, 1.58, 2.4, 5.2, 7.2], "r²SCAN+rVV10": [1.89, 1.89, -1.0, 2.4, 4.8], "optB88-vdW": [1.53, 1.53, 2.9, 5.6, 7.5], "RPBE": [0.3, 0.3, 13.0, 13.1, 13.1], "log10_prefactor": 19.1}, {"step": "CCHCHC* + H* → CCH2CHC*", "times": "5/8", "rev-vdW-DF2": [0.14, 0.94, 3.0, 4.7, 5.9], "r²SCAN+rVV10": [0.23, 0.98, 2.5, 4.3, 5.5], "optB88-vdW": [0.08, 0.98, 2.5, 4.3, 5.6], "RPBE": [0.02, 0.95, 2.8, 4.6, 5.8], "bonds_at_the_saddle": "C–H 1.47 Å", "log10_prefactor": 12.9}, {"step": "CCH2CHC* + H* → CCH2CH2C*", "times": "5/8", "rev-vdW-DF2": [-0.28, 0.71, 5.5, 6.8, 7.7], "r²SCAN+rVV10": [-0.16, 0.78, 4.9, 6.3, 7.2], "optB88-vdW": [-0.35, 0.73, 5.4, 6.7, 7.6], "RPBE": [-0.43, 0.72, 5.5, 6.8, 7.7], "bonds_at_the_saddle": "C–H 1.63 Å", "log10_prefactor": 13.1}, {"step": "CCH2CH2C* + CCHCHC* → CCH2CH2CCCHCHC*", "times": "5/8", "rev-vdW-DF2": [0.35, 1.89, -6.7, -3.2, -0.7], "r²SCAN+rVV10": [0.51, 2.12, -9.2, -5.3, -2.5], "optB88-vdW": [0.17, 1.77, -5.5, -2.2, 0.1], "RPBE": [0.23, 1.82, -6.0, -2.6, -0.3], "bonds_at_the_saddle": "C–C 1.94 Å", "log10_prefactor": 13.4}]}]}, "competing_reactions": {"fastest_steps_of_each_reactant_and_ligand": {"Ir(cod)(Cp)*": [{"step": "Ir(cod)(Cp)* → Ir(cyclo[CCHCHCHCH])(cod)* + H*", "values": "as above"}, {"step": "Ir(cod)(Cp)* → Ir(cyclo[CCH2CH2CHCHCH2CH2CH])(Cp)* + H*", "rev-vdW-DF2": [-2.67, 9.7, 10.1, 10.4], "r²SCAN+rVV10": [-3.0, 0.2, 11.5, 11.6, 11.6], "optB88-vdW": [-2.5, 0.62, 7.0, 7.9, 8.5], "RPBE": [-1.42, 1.46, -2.0, 0.5, 2.2], "bonds_at_the_saddle": "C–H 1.35 Å", "log10_prefactor": 13.3}, {"step": "Ir(cod)(Cp)* → Ir(cod)Cp(g)", "rev-vdW-DF2": [1.22, 1.22, 4.9, 7.2, 8.8], "r²SCAN+rVV10": [1.56, 1.56, 1.3, 4.2, 6.2], "optB88-vdW": [1.28, 1.28, 4.2, 6.6, 8.3], "RPBE": [-0.5, 0.0, 13.0, 13.1, 13.1], "log10_prefactor": 17.9}], "CH3CH(CH3)OH*": [{"step": "CH3CH(CH3)OH* → CH3CH(CH3)OH(g)", "rev-vdW-DF2": [0.86, 0.86, 8.1, 9.6, 10.6], "r²SCAN+rVV10": [1.09, 1.09, 5.7, 7.6, 8.9], "optB88-vdW": [0.91, 0.91, 7.6, 9.1, 10.2], "RPBE": [-0.03, 0.0, 13.0, 13.1, 13.1], "log10_prefactor": 17.2}, {"step": "CH3CH(CH3)OH* → CH3CH(CH3)O* + H*", "rev-vdW-DF2": [0.05, 0.71, 7.0, 8.0, 8.6], "r²SCAN+rVV10": [-0.05, 0.75, 6.6, 7.6, 8.3], "optB88-vdW": [0.05, 0.75, 6.6, 7.6, 8.3], "RPBE": [0.33, 0.9, 5.0, 6.3, 7.2], "bonds_at_the_saddle": "O–H 1.46 Å", "log10_prefactor": 14.2}, {"step": "CH3CH(CH3)OH* → CH3C(CH3)OH* + H*", "rev-vdW-DF2": [-0.17, 0.8, 6.6, 7.8, 8.7], "r²SCAN+rVV10": [-0.3, 0.85, 6.1, 7.4, 8.4], "optB88-vdW": [-0.1, 0.86, 5.9, 7.3, 8.3], "RPBE": [0.25, 0.94, 5.1, 6.6, 7.7], "bonds_at_the_saddle": "C–H 1.86 Å", "log10_prefactor": 14.9}], "cod*": [{"step": "cod* → cyclo[CCH2CH2CHCHCH2CH2CH]* + H*", "rev-vdW-DF2": [-0.43, 0.13, 12.6, 12.6, 12.6], "r²SCAN+rVV10": [-0.46, 0.09, 13.0, 12.9, 12.9], "optB88-vdW": [-0.35, 0.25, 11.3, 11.5, 11.7], "RPBE": [-0.35, 0.22, 11.5, 11.8, 11.9], "bonds_at_the_saddle": "C–H 1.46 Å", "log10_prefactor": 13.7}, {"step": "cod* → cod(g)", "values": "as above"}], "(Cp)*": [{"step": "(Cp)* → cyclo[CCHCHCHCH]* + H*", "rev-vdW-DF2": [0.6, 1.15, 2.8, 4.7, 6.0], "r²SCAN+rVV10": [0.56, 1.15, 2.8, 4.7, 6.0], "optB88-vdW": [0.66, 1.21, 2.1, 4.1, 5.6], "RPBE": [0.68, 1.21, 2.2, 4.2, 5.6], "bonds_at_the_saddle": "C–H 1.57 Å", "log10_prefactor": 14.8}, {"step": "(Cp)* → CHCHCHCHCH*", "rev-vdW-DF2": [0.11, 1.13, 1.6, 3.7, 5.1], "r²SCAN+rVV10": [0.09, 1.17, 1.3, 3.4, 4.8], "optB88-vdW": [0.15, 1.19, 1.0, 3.2, 4.7], "RPBE": [0.19, 1.21, 0.9, 3.0, 4.5], "bonds_at_the_saddle": "C–C 2.02 Å", "log10_prefactor": 13.6}]}, "the_precursor_alone": {"about": "One dose and purge of the precursor on the clean face at 400 °C, in rev-vdW-DF2's simulation.", "gases_given_off_less_taken_up_per_nm2": {"H2(g)": 7.1, "Ir(cod)Cp(g)": -1.4}, "left_on_each_nm2": {"CCHCHC*": 2.6, "CCHCHCHC*": 1.4, "CCH2CH2CCCHCHC*": 0.14}, "one_of_its_routes": "Ir(cod)Cp(g) → Ir(s) + CCHCHCHC* + 2 CCHCHC* + 5 H2(g)", "steps": [{"step": "Ir(cod)Cp(g) → Ir(cod)(Cp)*", "values": "as above"}, {"step": "Ir(cod)(Cp)* → Ir(cyclo[CCHCHCHCH])(cod)* + H*", "values": "as above"}, {"step": "Ir(cyclo[CCHCHCHCH])(cod)* → Ir(cod)* + cyclo[CCHCHCHCH]*", "values": "as above"}, {"step": "Ir(cod)* → Ir(cyclo[CCH2CH2CHCHCH2CH2CH])* + H*", "values": "as above"}, {"step": "Ir(cyclo[CCH2CH2CHCHCH2CH2CH])* → Ir* + cyclo[CCH2CH2CHCHCH2CH2CH]*", "values": "as above"}, {"step": "cyclo[CCH2CH2CHCHCH2CH2CH]* → cyclo[CCH2CH2CHCCH2CH2CH]* + H*", "rev-vdW-DF2": [-0.47, 0.14, 12.6, 12.7, 12.7], "r²SCAN+rVV10": [-0.57, 0.07, 13.0, 13.1, 13.1], "optB88-vdW": [-0.37, 0.25, 11.4, 11.7, 11.8], "RPBE": [-0.28, 0.3, 10.9, 11.2, 11.5], "bonds_at_the_saddle": "C–H 1.40 Å", "log10_prefactor": 13.9}, {"step": "cyclo[CCH2CH2CHCCH2CH2CH]* → cyclo[CCH2CH2CHCCHCH2CH]* + H*", "rev-vdW-DF2": [-0.38, 0.32, 10.5, 11.0, 11.3], "r²SCAN+rVV10": [-0.43, 0.3, 10.7, 11.1, 11.4], "optB88-vdW": [-0.33, 0.41, 9.6, 10.2, 10.7], "RPBE": [-0.3, 0.4, 9.7, 10.3, 10.7], "bonds_at_the_saddle": "C–H 1.51 Å", "log10_prefactor": 13.8}, {"step": "cyclo[CCH2CH2CHCCHCH2CH]* → cyclo[CCCH2CH2CCHCH2CH]* + H*", "rev-vdW-DF2": [-0.29, 0.32, 10.6, 11.1, 11.4], "r²SCAN+rVV10": [-0.42, 0.21, 11.7, 12.0, 12.2], "optB88-vdW": [-0.24, 0.41, 9.7, 10.3, 10.8], "RPBE": [-0.27, 10.2, 10.8, 11.2], "bonds_at_the_saddle": "C–H 1.46 Å", "log10_prefactor": 13.9}, {"step": "cyclo[CCCH2CH2CCHCH2CH]* → cyclo[CCCH2CH2CCCH2CH]* + H*", "rev-vdW-DF2": [-0.07, 0.69, 6.9, 8.0, 8.8], "r²SCAN+rVV10": [-0.18, 0.62, 7.6, 8.6, 9.3], "optB88-vdW": [-0.02, 0.77, 6.0, 7.3, 8.2], "RPBE": [-0.04, 0.74, 6.3, 7.5, 8.4], "bonds_at_the_saddle": "C–H 1.39 Å", "log10_prefactor": 14.0}, {"step": "cyclo[CCCH2CH2CCCH2CH]* → CCH2CH2CCCH2CHC*", "rev-vdW-DF2": [-0.8, 1.03, 2.8, 4.6, 5.9], "r²SCAN+rVV10": [-0.93, 1.01, 2.9, 4.7, 6.0], "optB88-vdW": [-0.78, 1.07, 2.3, 4.3, 5.6], "RPBE": [-0.93, 1.03, 2.8, 4.6, 5.9], "bonds_at_the_saddle": "C–C 1.93 Å", "log10_prefactor": 13.6}, {"step": "CCH2CH2CCCH2CHC* → CCH2CH2CCCHCHC* + H*", "rev-vdW-DF2": [0.07, 1.09, 3.6, 5.4, 6.6], "r²SCAN+rVV10": [0.11, 1.2, 2.4, 4.3, 5.7], "optB88-vdW": [0.02, 1.11, 3.4, 5.1, 6.4], "RPBE": [0.02, 1.12, 3.2, 5.0, 6.3], "bonds_at_the_saddle": "C–H 1.46 Å", "log10_prefactor": 14.9}, {"step": "CCH2CH2CCCHCHC* → CCH2CH2C* + CCHCHC*", "rev-vdW-DF2": [-0.35, 1.54, -2.4, 0.3, 2.3], "r²SCAN+rVV10": [-0.51, 1.61, -3.2, -0.3, 1.7], "optB88-vdW": [-0.17, 1.6, -3.1, -0.3, 1.8], "RPBE": [-0.23, 1.59, -3.0, -0.1, 1.9], "bonds_at_the_saddle": "C–C 1.94 Å", "log10_prefactor": 13.9}, {"step": "cyclo[CCHCHCHCH]* → CHCHCHCHC*", "values": "as above"}, {"step": "CHCHCHCHC* → CCHCHCHC* + H*", "values": "as above"}, {"step": "CCH2CH2C* → CCH2CHC* + H*", "rev-vdW-DF2": [0.28, 0.99, 3.7, 5.4, 6.5], "r²SCAN+rVV10": [0.16, 0.93, 4.4, 5.9, 6.9], "optB88-vdW": [0.35, 1.08, 2.8, 4.6, 5.9], "RPBE": [0.43, 1.15, 2.1, 4.0, 5.3], "bonds_at_the_saddle": "C–H 1.63 Å", "log10_prefactor": 14.1}, {"step": "CCH2CHC* → CCHCHC* + H*", "rev-vdW-DF2": [-0.14, 0.8, 5.8, 7.1, 8.0], "r²SCAN+rVV10": [-0.23, 0.75, 6.4, 7.6, 8.4], "optB88-vdW": [-0.08, 0.9, 4.8, 6.2, 7.3], "RPBE": [-0.02, 0.93, 4.5, 6.0, 7.0], "bonds_at_the_saddle": "C–H 1.47 Å", "log10_prefactor": 14.1}, {"step": "2 H* → H2*", "times": "5", "rev-vdW-DF2": [0.96, 1.01, 4.0, 6.0, 7.3], "r²SCAN+rVV10": [1.18, 1.19, 2.2, 4.4, 6.0], "optB88-vdW": [0.88, 0.95, 4.7, 6.5, 7.8], "RPBE": [0.77, 0.93, 4.9, 6.7, 7.9], "bonds_at_the_saddle": "H–H 0.76 Å", "log10_prefactor": 14.9}, {"step": "H2* → H2(g)", "times": "5", "rev-vdW-DF2": [0.05, 0.05, 11.1, 11.0, 11.0], "r²SCAN+rVV10": [0.06, 0.06, 11.0, 10.9, 10.9], "optB88-vdW": [0.06, 0.06, 11.0, 10.9, 10.9], "RPBE": [-0.02, 0.0, 11.8, 11.6, 11.5], "log10_prefactor": 11.4}, {"step": "Ir* → Ir(s)", "values": "as above"}]}, "by_thermodynamics": {"about": "Each reactant's most favourable overall reaction by itself or with the film, whatever its rate, among the calculated solids and this network's gases, by rev-vdW-DF2's free energy at 300 °C.", "Ir(cod)Cp": {"reaction": "Ir(cod)Cp(g) → Ir(s) + 35/4 C(s) + 17/4 CH4(g)", "electronic energy, and free energy at 200, 300 and 400 °C with each gas at 1 bar, in eV": {"rev-vdW-DF2": [-5.72, -8.02, -8.45, -8.87], "r²SCAN+rVV10": [-5.9, -8.21, -8.64, -9.05], "optB88-vdW": [-5.9, -8.2, -8.63, -9.05], "RPBE": [-4.98, -7.28, -7.71, -8.12]}, "agreement": "The functionals agree on the sign at 300 °C, where they differ by up to 0.93 eV, or 11% of its mean size."}, "CH3CH(CH3)OH": {"reaction": "CH3CH(CH3)OH(g) → 1/2 C(s) + 1/2 CO2(g) + 2 CH4(g)", "electronic energy, and free energy at 200, 300 and 400 °C with each gas at 1 bar, in eV": {"rev-vdW-DF2": [-0.65, -1.7, -1.89, -2.07], "r²SCAN+rVV10": [-0.63, -1.68, -1.87, -2.05], "optB88-vdW": [-0.7, -1.75, -1.94, -2.12], "RPBE": [-0.94, -1.99, -2.18, -2.36]}, "agreement": "The functionals agree on the sign at 300 °C, where they differ by up to 0.31 eV, or 16% of its mean size."}}, "decomposition_in_the_gas": {"method": "Single points in Gaussian bases in our DFT code, on PBE0-D3(BJ) structures, for the single steps that a search with the learned potential OrbMol-v2 found likeliest. Saddles have transition-state theory's rates, and bonds that break without one a ceiling, from rejoining at every collision. The rates are for 10 Pa of the vapour in 100 Pa of N2, and are forward ones alone, so less is lost where the products rejoin. Surfaces, chains and routes of several steps aren't counted, and can be far faster. Against 5 measured rates of silanes' and aluminium alkyls' eliminations at high pressure, the rates were off by a mean factor of 18.1 in ωB97M-V, 19.8 in PBE0-D3(BJ) and 86.0 in r²SCAN-D4. As free-energy barriers, in ωB97M-V, 8 differences between them of over 0.2 eV (0.68 on average) were 29% off, and 100% had the right sign. So ωB97M-V missed our pass mark (tenfold, with differences under 50% off and 85% right in sign). No transition metal's rate was checked, nor the slowing at low pressure. These rates aren't in the simulation.", "Ir(cod)Cp": {"fastest_at_400_°C": "Ir(cod)Cp → Ir(cyclo[CH2CH2CHCHCH2CHCHCH])Cp + H", "doubts": ["A cyclic diene can pass its hydrogens to the metal and on to another ligand, or lose them as H2, in several steps, which the total lacks."], "log10 of a ceiling on the calculated channels' forward rate per second at 200, 300 and 400 °C": {"ωB97M-V": [-25.0, -17.6, -12.3], "PBE0-D3(BJ)": [-23.2, -16.1, -11.0], "r²SCAN-D4": [-22.3, -15.3, -10.4], "ωB97M(2)": [-25.1, -17.7, -12.4]}}, "CH3CH(CH3)OH": {"fastest_at_400_°C": "CH3CH(CH3)OH → CH3CHCH2 + H2O", "log10 of the calculated channels' forward rate per second at 200, 300 and 400 °C": {"ωB97M-V": [-16.1, -10.9, -7.3], "PBE0-D3(BJ)": [-15.7, -10.5, -6.9], "r²SCAN-D4": [-14.0, -9.2, -5.6], "ωB97M(2)": [-16.6, -11.3, -7.6], "CCSD(T)": [-16.9, -11.6, -7.8]}}}}, "simulated_growth": {"about": "Simulated every 25 °C. Growth is the metal's atoms a nm² in the last cycle, and counts from 0.15. It's unlimited, as in chemical vapour deposition, if it's over 30 or if a dose of the precursor by itself still deposits over a quarter as much after 200 to 1,900 s of it, on the shared steps, which lack any traps or routes that this cycle's add. That deposit may then still be changing, by tenfold or more. What one reactant deposits otherwise is named at about that share, and etching is a net loss of the metal. Such rates assume an endless supply of gas. Self-limited growth needn't be saturated, since the cycle may clear the residues that stop a reactant by itself. A window is where growth is self-limited, the metal's share of the deposit is within 9 at.% of the film's, the precursor doesn't go on depositing with its residues, and no foreign solid is named. One is named only if it's favoured at the end of every dose (in unlimited growth, of the precursor's), among the elements and the incomplete set of compounds, nearly all binary, that were calculated. The face also has to hold over one atom a nm² of each of its foreign elements, even if only in whole ligands, so a solid may be favoured within a window too. Of several, the one that gains most for each of its atoms is named, though another may be more stable. All four functionals put every checked deposition from a halide, a carbonyl or RuO4 too far uphill, by about half of its enthalpy's mean size, so a lack of growth, or etching, may be false even where they agree.", "doubt": "The precursor's carbon has no sink in the model's main runs, so any that stays shuts the face, and limits the growth by assumption. A lack of deposition by the precursor alone, or a window's upper end, is therefore no sign that it's stable. In the other limit, if its carbon can also become graphite with no barrier, which may be too easy, the precursor alone first goes on depositing at 450 °C in rev-vdW-DF2. Only bare C atoms and chains become graphite, so any other fragments can jam the face, and delay that by over 100 K.", "rev-vdW-DF2": {"outcomes": {"50 °C": "no growth of Ir", "75 to 650 °C": "no growth of Ir, with solid C favoured"}, "°C": [100, 150, 200, 250, 300, 350, 400], "Ir in a cycle": [0, 0, 0, 0.0054, 0, 0, 0], "Ir from the precursor alone, with no sink for its carbon": [0, 0, 0, 0.0053, 0.0059, 0, 0], "Ir from the precursor alone, if its residues can form solids, and its carbon graphite, with no barrier": [0, 0, 0, 0.0053, 0.0059, 0, 0], "C left in broken ligands by its first dose": [8.3, 8.4, 8.6, 11, 17, 19, 19], "at_400_°C_where_the_cycles_give_no_growth": {"left_on_each_nm2": {"CCHCHC*": 2.7, "CCHCHCHC*": 1.4, "CCH2CH2CCCHCHC*": 0.12}}}, "r²SCAN+rVV10": {"outcomes": {"50 to 650 °C": "no growth of Ir, with solid C favoured"}, "°C": [100, 150, 200, 250, 300, 350, 400], "Ir in a cycle": [0, 0, 0, 0, 0, 0, 0], "Ir from the precursor alone, with no sink for its carbon": [0, 0, 0, 0, 0.0072, 0, 0], "Ir from the precursor alone, if its residues can form solids, and its carbon graphite, with no barrier": [0, 0, 0, 0, 0.0072, 0, 0], "C left in broken ligands by its first dose": [8.4, 8.5, 8.6, 11, 19, 20, 20], "at_400_°C_where_the_cycles_give_no_growth": {"left_on_each_nm2": {"CCHCHC*": 2.3, "CCHCHCHC*": 1.5, "CCH2CH2CCCHCHC*": 0.4}}}, "optB88-vdW": {"outcomes": {"50 to 75 °C": "no growth of Ir", "100 to 650 °C": "no growth of Ir, with solid C favoured"}, "°C": [100, 150, 200, 250, 300, 350, 400], "Ir in a cycle": [0, 0, 0, 0, 0, 0, 0], "Ir from the precursor alone, with no sink for its carbon": [0, 0, 0, 0.013, 0, 0, 0], "Ir from the precursor alone, if its residues can form solids, and its carbon graphite, with no barrier": [0, 0, 0, 0.013, 0, 0, 0], "C left in broken ligands by its first dose": [8.3, 8.3, 8.4, 9.4, 16, 19, 21], "at_400_°C_where_the_cycles_give_no_growth": {"left_on_each_nm2": {"CCHCHC*": 1.8, "CCHCHCHC*": 1.5, "CCH2CH2CCCHCHC*": 0.78}}}, "RPBE": {"outcomes": {"50 to 650 °C": "no growth of Ir"}, "°C": [100, 150, 200, 250, 300, 350, 400], "Ir in a cycle": [0, 0, 0, 0, 0, 0, 0], "Ir from the precursor alone, with no sink for its carbon": [0, 0, 0, 0, 0, 0, 0], "Ir from the precursor alone, if its residues can form solids, and its carbon graphite, with no barrier": [0, 0, 0, 0, 0, 0, 0], "C left in broken ligands by its first dose": [0, 0, 0, 0, 0, 0, 0], "at_400_°C_where_the_cycles_give_no_growth": {"left_on_each_nm2": {"C*": 0.09}, "most_limiting_step": "Ir(cod)(Cp)* → Ir(cyclo[CCHCHCHCH])(cod)* + H*, in the dose and purge of Ir(cod)Cp. Its barrier on the bare face is 0.04 eV. Made ten times faster both ways, it raises the growth a few cycles later from 6.8e-05 to 0.00023, the most of 31 tried that pile up no residue. Over the last 20 of 200 more cycles the mean growth is 0.00018 with that haste, and 6.3e-05 without."}}, "rev-vdW-DF2, if every adsorbate crowds every other": {"50 to 75 °C": "no growth of Ir", "100 to 625 °C": "no growth of Ir, with solid C favoured", "650 °C": "unlimited growth, with solid C favoured"}}, "one_simulated_cycle": {"about": "Cycle 100 of rev-vdW-DF2's simulation at 400 °C, on each nm². Only the largest amounts are given.", "doses": [{"dose": "Ir(cod)Cp", "gases_given_off_less_taken_up": {}, "left_after_its_purge": {"CCHCHC*": 2.7, "CCHCHCHC*": 1.4, "CCH2CH2CCCHCHC*": 0.12}}, {"dose": "CH3CH(CH3)OH", "gases_given_off_less_taken_up": {}, "left_after_its_purge": {"CCHCHC*": 2.7, "CCHCHCHC*": 1.4, "CCH2CH2CCCHCHC*": 0.12}}]}, "simulated_window_up_to_400_°C": {"rev-vdW-DF2": "none", "r²SCAN+rVV10": "none", "optB88-vdW": "none", "RPBE": "none", "agreement": "No functional has one.", "rev-vdW-DF2, if every adsorbate crowds every other": "none"}}